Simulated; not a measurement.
{"formula": "CsSbPo2", "space_group": "P2_1/c", "property": "point defect", "of": {"defect": "Sb vacancy"}, "method": {"name": "r²SCAN+rVV10 supercell at one k-point, searched from several starting structures in PBEsol, corrected for its size, and set against HSE06's band edges", "program": "VASP 6.6.1, with our DFT code for the band edges and the permittivity, and pydefect 0.10.1 for the correction", "known_error": "This sort of defect wasn't checked systematically, but donors' levels deeper than 0.1 eV were 0.4 eV from measured ones on average, and anion vacancies' 0.6 eV; formation energies were 0.5 eV off for Schottky and Frenkel pairs, nearly all in halides, and a like calculation of neutral oxygen vacancies was 0.8 eV off."}, "notes": ["Charges from +3 to −3 were calculated, in a supercell of 48 atoms whose images lie 11.1 Å apart. There, at one mean-value k-point, away from Γ, VASP relaxed 37 defect structures with PBEsol, and then, with r²SCAN+rVV10, the best at each charge that the defect held. A relaxation stops, often at its first step in the second functional, once it is predicted to gain under 4 meV more in the first or 8 meV in the second, and that gain is counted. One that runs out of steps may have up to 50 meV left. The size correction (after Kumagai and Oba) uses a static permittivity of 10 to 34 by axis.", "The remaining notes are on the crystal's structure and ground state.", "Rough estimates, from structures that learned potentials relaxed, put some other structures of this formula higher, and DFT didn't calculate them.", "Nearly all the compounds of Po from which the hull is built are copies of like elements' compounds, so a missing competing phase is likelier than usual.", "The ground state's band edges weren't searched for again with spin–orbit coupling, so its gap with that may be too wide. The ground state's two gaps alone don't show whether spin–orbit coupling has inverted the bands.", "Without spin–orbit coupling, the gap in r²SCAN+rVV10 of a compound of Pb, Bi or Po can be far wider than the real one, as it is in PbTe and Bi₂Te₃.", "With spin–orbit coupling a gap in r²SCAN+rVV10 is usually too narrow, unless the bands are inverted, so it needn't be nearer the real one than the gap without."], "caution": "Some of these results are doubtful; see the notes after them.", "structure": {"cell": {"a": 7.769, "b": 11.117, "c": 8.245, "beta": 103.47}, "sites": [["Cs", "4e", 0.1905, 0.0479, 0.2784], ["Sb", "4e", 0.4099, 0.6716, 0.3715], ["Po", "4e", 0.1449, 0.7564, 0.5354], ["Po", "4e", 0.3229, 0.0782, 0.7883]], "relaxed_in": "r²SCAN+rVV10", "starting_structure": "a guess, made by putting other elements into another crystal's structure, with its cell estimated from like compounds, by learned potentials and a fit to DFT's volumes"}, "values": {"stable_charges": null, "transition_levels": null, "formation_energy_with_fermi_level_at_valence_band_top_eV": null, "formation_energy_with_fermi_level_in_mid_gap_eV": null}, "ground_state": {"method": "r²SCAN+rVV10", "program": "our DFT code", "energy_above_hull_meV_per_atom": 20, "magnetic_order": "none"}, "notes_on_the_results": {"notes": ["The band edges are HSE06's, by our DFT code, 0.7 eV apart. Aligned by the mean electrostatic potential, HSE06's valence-band top lies 0.17 eV below r²SCAN+rVV10's, and its conduction-band bottom 0.10 eV above r²SCAN+rVV10's, whose gap is 0.48 eV with the supercell's settings. These values leave out spin–orbit coupling, which narrows the ground state's gap by 0.19 eV. Unless it is said below, a deep level stays put while those edges move, so its depth changes by that edge's shift.", "The defect's levels aren't settled, since at a charge of −2 the whole cell rearranged. Started from the same rearrangement, the perfect supercell gains nothing that matters in PBEsol, so the rearrangement is the defect's own, and reaches too far for this cell.", "The study goes on without counting those runs of the defect, so none of the numbers below is settled. That leaves no calculated state at a charge of −2, though one there may be stable. It may lie far lower, so any formation energy below may be far too high, and any charge beyond those that were calculated is a guess. As the Fermi level rises through the gap, the defect's charge goes from +1 to −1. (+1/−1) lies 0.65 eV above the valence-band top and 0.10 eV below the conduction-band bottom. It takes more than one electron at once, but there the charge 0 lies 0.04 eV higher with its electron self-trapped (and its self-interaction taken out), so near that a negative U isn't shown.", "At a charge of −1, one Po atom nearby moves 2.0 Å towards the site, and then has 1 Po at 3.01 Å and 1 Sb at 3.13 Å. At a charge of +1, one Po atom nearby moves 2.7 Å, into the empty site, and then has 3 Po at 2.97 to 3.25 Å.", "Formation energy, not settled: 0.28 eV with the Fermi level in mid-gap (−0.09 eV at the valence-band top and 0.45 eV at the conduction-band bottom), under the conditions of growth that favour the defect most, with a chemical potential, counted from the element at 0 K, of 0.00 eV for Sb, in equilibrium with elemental Sb. Where the energy is below zero, the defect would form until it had moved the Fermi level. These energies put the crystal 20 meV per atom above its competing phases of other formulas, which is within the functional's error, so it is taken as level with them, which narrows the chemical potentials' range or fixes them.", "At a charge of +3, +1, −1, −2 and −3 at least one starting structure didn't settle, or rearranged the whole cell, and is left out. At a charge of −1 or above, the vacancy's holes can bond the anions around it in many ways. So further starting structures brought those anions together, or moved one towards the empty site. The most promising new structures, if any, were also relaxed in r²SCAN+rVV10, and count where it finds them clearly lower. A still lower one isn't ruled out.", "These further numbers aren't settled. A state at a charge of −2 isn't counted, since the whole cell rearranged. If it is counted, then by r²SCAN+rVV10's own states, at +3, +2, +1, 0, −1, −2 and −3, without the trapped one, the uncounted state at a charge of −2 misses being stable by 0.54 eV. The distortion that traps the electron costs 0.31 eV, so that its light would peak at 0.37 eV.", "At a charge of +1 it has in effect become Po on Sb's site beside a vacancy of Po. No barrier to that change was calculated, so a plain vacancy may persist, with other levels. Only the nearest neighbours are listed, so longer bonds may be left out."]}, "run_times": {"this_property": ["Our DFT code, r²SCAN single point (16 atoms, 12 k-points): 47 s on 4 vCPUs (Intel Xeon).", "Our DFT code, r²SCAN single point (16 atoms, 60 k-points): 35 s on 16 vCPUs (Intel Xeon).", "Our DFT code, r²SCAN single point with band energies, 3 runs (16 atoms, 45 k-points): from 19 s (bands at 4 k-points) to 62 s (bands at 100 k-points) on 16 vCPUs (Intel Xeon), summing to 2.1 min.", "Our DFT code, HSE06 single point with band energies (16 atoms, 20 k-points, bands at 5 k-points): 4.0 min on 32 vCPUs (AMD EPYC).", "Our DFT code, r²SCAN DFPT Γ-point phonons, permittivity and Born charges with their ground state (16 atoms, 60 k-points): 2.4 h on 16 vCPUs (Intel Xeon).", "pydefect, finite-size charge corrections, 46 runs: 2 to 4 s each on 4 vCPUs, summing to 2.0 min.", "Its runs, timed or not, include those on the perfect crystal, and any on an element, but not those behind its hull of competing phases."]}}